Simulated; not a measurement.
{"formula": "KAm2Br6", "space_group": "P-31m", "property": "relaxed structure and formation energy", "method": {"name": "r²SCAN+rVV10", "program": "dft", "known_error": "On compounds of Pa to Cm in our tests, with or without rVV10, it missed over 50 measured formation enthalpies by 0.07 to 0.08 eV per atom and 147 volumes by 2.2% on average."}, "notes": ["DFT took every step of the relaxation. No distortion of lower symmetry was looked for, except any that an order of spins or orbitals brings, so the crystal may be unstable against one.", "The values with spin–orbit coupling rest on a further run, with no atom moved and the spins started along c. All the others leave it out. With Pa to Cm we haven't tested the coupling's effect on the formation energy against measurement, and it can differ much between functionals and between programs.", "The hull is built from a list of measured and predicted phases of these elements, in the same method. Most of those were relaxed by a learned potential and then loosely by DFT, which in a few left the potential's cell as it was.", "In our tests the cohesive energies of Th to Cm missed by up to 1 eV per atom.", "The density takes Am's mass number as 243.", "Nearly all the compounds of Am from which the hull is built are copies of like elements' compounds, so a missing competing phase is likelier than usual.", "A partly filled 5f shell has several states in r²SCAN, and a calculation can end in one that is up to 0.1 eV per atom above the lowest, with another gap and another ranking of the magnetic orders. In our tests, r²SCAN's volumes for metals with moments on americium ran from 4 to 15% too large. In our tests against measurement, r²SCAN bound trivalent americium too weakly, by about 0.8 eV for each Am atom, and tetravalent by 0.4. So it can make americium divalent where it really isn't.", "The moments on americium are the spins alone, without the orbital moment. In trivalent americium, the usual kind, the orbital moment cancels the spin, so americium may really have no moment.", "Americium has no stable isotope, so this crystal is radioactive.", "Without a U, r²SCAN+rVV10 can turn an insulating oxide or halide with moments into a metal.", "r²SCAN+rVV10 can give a metal moments that are too large, or that the real one lacks, and can choose the wrong order."], "caution": "Some of these results are doubtful; see the notes after them.", "structure": {"cell": {"a": 7.556, "c": 6.79}, "sites": [["K", "1a", 0, 0, 0], ["Am", "2d", "1/3", "2/3", 0.5], ["Br", "6k", 0.3653, 0, 0.253]], "relaxed_in": "r²SCAN+rVV10", "before_relaxation": {"source": "a guess, made by putting other elements into another crystal's structure, with its cell estimated from like compounds, by learned potentials and a fit to DFT's volumes", "space_group": "P-31m", "cell": {"a": 7.57, "c": 7.213}, "sites": [["K", "1a", 0, 0, 0], ["Am", "2d", "1/3", "2/3", 0.5], ["Br", "6k", 0.3586, 0, 0.2684]]}}, "values": {"formation_energy_eV_per_atom": -1.983, "energy_above_hull_meV_per_atom": 32, "cohesive_energy_eV_per_atom": 3.66, "band_gap_eV": 0.0, "states_at_fermi_level_per_eV_per_atom": 0.57, "unenhanced_sommerfeld_coefficient_mJ_per_K2_per_mol_of_atoms": 1.33, "density_g_per_cm3": 4.97, "volume_Å3_per_atom": 37.31, "magnetic_order": "ferromagnetic", "kind_of_order_is_decided_in_this_method": false, "net_moment_μB_per_formula_unit": 13.0, "formation_energy_with_spin_orbit_eV_per_atom": -1.973, "band_gap_with_spin_orbit_eV": 0.0, "states_at_fermi_level_with_spin_orbit_per_eV_per_atom": 1.53, "dimensions_of_bonding": 3, "is_polar": false, "nearest_neighbours_Å": {"Am–Br": 2.93, "K–Br": 3.25}, "neighbours": {"K": "6 Br at 3.25 Å [KBr₆ octahedron, angles 85 to 95°]", "Am": "6 Br at 2.93 Å [AmBr₆ octahedron, angles 84 to 96°]", "Br": "2 Am at 2.93 Å (96° apart) and 1 K at 3.25 Å"}, "lowest_mixture_of_other_formulas": [{"formula": "Am2Br5", "space_group": "P2_1/m", "share_of_atoms": 0.467, "formation_energy_eV_per_atom": -1.994, "structure_is_by_analogy": true}, {"formula": "K3Am3Br10", "space_group": "P2_1", "share_of_atoms": 0.356, "formation_energy_eV_per_atom": -2.066, "structure_is_by_analogy": true}, {"formula": "K2AmBr5", "space_group": "Pnma", "share_of_atoms": 0.178, "formation_energy_eV_per_atom": -1.968, "structure_is_by_analogy": true}], "energy_above_that_mixture_meV_per_atom": 32}, "notes_on_the_results": {"notes": ["The states at the Fermi level are averaged over about 0.1 eV. Its bands overlap so little that this average may be what gives it most of them, so they and the Sommerfeld coefficient are only rough.", "Through its 6 Br, Am shares edges with 3 Am. That count leaves out K.", "The formation energy is relative to bcc K, double hcp Am (antiferromagnetic in r²SCAN+rVV10, unlike the real metal) and solid Br₂.", "Another structure of this formula, one built by analogy with a form of KPu₂Br₆, in space group C2/m, lies 1 meV per atom above the crystal, which counts as a tie, and has nearly the same volume.", "The magnetic order is undecided, since the lowest states are too close to rank with confidence.", "A distortion to a lower symmetry strains the crystal by up to 0.9% and shifts atoms by up to 0.04 Å, which is averaged out in the structure that is given.", "Any gap is under 0.05 eV, as the valence and conduction bands touch or nearly do. They are at most 0.01 eV apart. DFT can miss strong correlation in the 5f bands of americium, so the real states at the Fermi level may be quite different.", "Spin–orbit coupling's change in the states at the Fermi level is so large that it may come from a sharp peak in the density of states, and is then unreliable."]}, "run_times": {"relaxation_and_ground_state": ["r²SCAN+rVV10 single point, 5 runs (9 atoms, spin-polarised): from 37 s (80 k-points, light settings) to 80 s (96 k-points, light settings) on 4 vCPUs (Intel Xeon), summing to 4.9 min.", "r²SCAN+rVV10 single point, 19 runs (spin-polarised): from 14 s (18 atoms, 48 k-points, light settings) to 2.2 min (18 atoms, 128 k-points) on 16 vCPUs, summing to 12 min.", "r²SCAN+rVV10 relaxation, 6 runs (spin-polarised): from 54 s (9 atoms, 324 k-points, 2 steps) to 13 min (18 atoms, 60 k-points, 14 steps) on 16 vCPUs (Intel Xeon), summing to 29 min.", "r²SCAN+rVV10 single point with band energies, 2 runs (9 atoms, 256 k-points, spin-polarised): 59 s (bands at 201 k-points) and 91 s (bands at 29 k-points) on 16 vCPUs.", "r²SCAN+rVV10 single point with density of states (9 atoms, 64 k-points, 512-point k-mesh for the density of states, spin-polarised): 53 s on 16 vCPUs (Intel Xeon).", "r²SCAN+rVV10+SOC single point with density of states (9 atoms, 64 k-points, 512-point k-mesh for the density of states): 7.2 min on 16 vCPUs (Intel Xeon).", "Together these used 14 vCPU-hours."]}}